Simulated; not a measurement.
{"formula": "Al2AsP", "space_group": "P-4m2", "property": "point defect", "of": {"defect": "Sm on Al's site"}, "method": {"name": "HSE06 supercell at one k-point, with the atoms held where r²SCAN left them after a search in PBEsol, and corrected for its size, with the 4f electrons of Sm held in the core, as many as Sm³⁺ has", "program": "VASP 6.6.1, with our DFT code for the band gap and the permittivities, and pydefect 0.10.1 for the correction", "known_error": "This sort of defect wasn't checked systematically, but donors' levels deeper than 0.1 eV were 0.3 eV from measured ones on average, and anion vacancies' 0.5 eV; any level at which the 4f shell of Sm gains or loses an electron is missing, and so is any charge that needs one; it binds localised holes less deeply than our study in r²SCAN, by up to 2 eV in the widest gaps."}, "notes": ["Charges from +2 to −2 were calculated, in a supercell of 48 atoms whose images lie 10.4 Å apart. There, at one mean-value k-point, away from Γ, VASP relaxed 18 defect structures with PBEsol, and then, with r²SCAN, the best at each charge that the defect held. A relaxation stops, often at its first step in the second functional, once it is predicted to gain under 4 meV more in the first or 8 meV in the second, and that gain is counted. One that runs out of steps may have up to 50 meV left. The size correction (after Kumagai and Oba) uses a static permittivity of 9.8 to 9.9 by axis.", "The 4f electrons of Sm are held in the core, so any band edge, level or trapping that they would bring is left out.", "An electron that might trap itself beside it wasn't sought. Only the nearest neighbours are listed, so longer bonds may be left out.", "The remaining notes are on the crystal's structure and ground state.", "The gap in r²SCAN is typically 20 to 30% too narrow, by our tests."], "caution": "Some of these results are doubtful; see the notes after them.", "values": {"host_band_gap_eV": 1.92, "stable_charges": [0], "transition_levels": []}, "structure": {"cell": {"a": 3.943, "c": 5.578}, "sites": [["Al", "2g", 0, 0.5, 0.2581], ["As", "1a", 0, 0, 0], ["P", "1c", 0.5, 0.5, 0.5]], "relaxed_in": "r²SCAN", "starting_structure": "a calculated one, made by putting other elements into a structure from the Materials Project or the Crystallography Open Database and relaxing it with the learned potential PET-OMat"}, "ground_state": {"method": "r²SCAN", "program": "our DFT code", "energy_above_hull_meV_per_atom": 7, "magnetic_order": "none"}, "notes_on_the_results": {"notes": ["VASP then ran HSE06 on three of the defect's structures and on the perfect cell, with the atoms held. Those are the states that were stable in r²SCAN or might become so, and the hybrid hasn't tested any other charge. The valence-band top is the perfect cell's highest level, moved by r²SCAN's step from its k-point to the true top, and the gap of 1.9 eV is HSE06's by our DFT code.", "The defect is neutral at every Fermi level, with no level found in the gap. No positive state was found to be stable in the gap (though the crossing (+1/0) lies only 0.07 eV inside the valence band). No negative state was found to be stable in the gap.", "Counting from the valence-band top, the study from r²SCAN's energies, in the same gap, has (+1/0) at 0.04 eV. That study's energy at a charge of +1 isn't plain r²SCAN's, whose self-interaction tends to spread a carrier. The trapped hole's energy is taken from its orbital, as calculated in the same structure without that carrier.", "At a charge of 0, it has 2 P at 2.70 Å and 2 As at 2.74 Å, where Al had 2 P at 2.39 Å and 2 As at 2.44 Å.", "Another form of this crystal is 3 meV per atom lower, so this one may be unstable to a distortion that this supercell can't hold."]}, "run_times": {"this_property": ["Our DFT code, r²SCAN single point (4 atoms, 96 k-points): 5 s on 4 vCPUs (AMD EPYC).", "Our DFT code, HSE06 single point (4 atoms, 108 k-points): 10 s on 16 vCPUs (AMD EPYC).", "Our DFT code, r²SCAN single point with band energies (4 atoms, 216 k-points, bands at 4 k-points): 6 s on 4 vCPUs (AMD EPYC).", "Our DFT code, r²SCAN DFPT Γ-point phonons, permittivity and Born charges with their ground state (4 atoms, 245 k-points, 700-point k-mesh for the density and further k-points of its own for the field's response): 57 s on 4 vCPUs (AMD EPYC).", "pydefect, finite-size charge corrections, 28 runs: 2 to 4 s each on 4 vCPUs, summing to 70 s.", "Its runs, timed or not, include those on the perfect crystal, and the semilocal search for the defect's structures."]}}